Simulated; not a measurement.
{"formula": "LaAg3Ga2", "space_group": "Cmmm", "property": "optical response and colour of a metal", "method": {"name": "r²SCAN", "program": "dft", "known_error": "In our tests on 21 metals, its reflectance near 633 nm missed the measured one by 4 percentage points in the median, but by 19 to 28 in copper, TiN and AuAl₂, and in an earlier test by 38 in VN."}, "notes": ["The spectrum is that of independent particles, without local fields or spin–orbit coupling. The free electrons' damping isn't calculated, but taken as 0.1 eV. The transitions between bands are smeared by 0.1 eV, and their lifetimes, which would smooth peaks and dips, are left out.", "A reflectance is a flat surface's at normal incidence, and the colour is that of its mirror reflection in daylight. They and ε are means over polarisations. The film is free-standing and has that mean ε, and the sunlight is AM1.5G. The sphere is far smaller than the wavelength, and a value for a range is a mean over photon energy.", "r²SCAN puts the filled d bands of Ag too high, so any transitions from them begin too low, in a true metal by some tenths of an eV. r²SCAN misplaces the f levels of La, so the transitions from or to them are unreliable.", "The lowest plasmon is taken as the first energy at which ε₁ rises through zero with an ε₂ under 2, or under 5 if that zero is sharp. The strongest peak of energy loss can lie far higher. Over 8 eV ε₁ often grazes zero, so the plasmon can be many eV wide, and another zero could have counted. Its energy hasn't been tested against measurement."], "structure": {"cell": {"a": 5.481, "b": 9.727, "c": 4.521}, "sites": [["La", "2a", 0, 0, 0], ["Ag", "2c", 0.5, 0, 0.5], ["Ag", "4i", 0, 0.3256, 0], ["Ga", "4f", 0.25, 0.25, 0.5]], "relaxed_in": "r²SCAN", "starting_structure": "a guess, made by putting other elements into another crystal's structure, and relaxing or resizing it with learned potentials"}, "values": {"unscreened_plasma_energy_of_free_electrons_eV": 5.41, "least_unscreened_plasma_energy_over_polarisations_eV": 4.83, "polarisation_of_plasmon_and_onset": "along a", "lowest_plasmon_eV": 11.51, "interband_onset_eV": null, "reflectance_percent": {"450 nm": 53, "550 nm": 60, "633 nm": 59, "650 nm": 60}, "permittivity_at_633_nm": {"ε1": -6.5, "ε2": 18}, "interband_ε2": {"0.5 eV": 45, "0.75 eV": 35, "1 eV": 24, "1.25 eV": 23, "1.5 eV": 24, "2 eV": 17, "3 eV": 9.6, "5 eV": 6.5}, "plasmonic_quality_−ε1/ε2_at_633_nm": 0.37, "colour_CIELAB": {"L*": 81, "a*": -2, "b*": 6, "C*": 6}, "sunlight_absorbed_by_an_opaque_piece_percent": 37, "daylight_through_a_10_nm_film_percent": 28, "width_of_hyperbolic_range_eV": 0.0, "absorption_of_a_small_sphere_in_water_um2_per_um3": {"400 to 700 nm": 20, "700 to 1350 nm": 5.8}, "mean_interband_ε2_from_800_to_2500_nm": 29}, "ground_state": {"method": "r²SCAN", "program": "dft", "energy_above_hull_meV_per_atom": 77, "magnetic_order": "none"}, "notes_on_the_results": {"notes": ["The free electrons' plasma energy is 5.41 eV (6.1 along a, 4.8 along b and 5.2 along c). The plasmon is given for light polarised along a, where the crystal conducts best. With the transitions between bands, the lowest plasmon lies at 11.51 eV, where that polarisation's ε₁ rises through zero and ε₂, with the free electrons' part, is 0.96.", "For light polarised along a, the ε₂ of the transitions between bands is already over 1 at 0.3 eV, the lowest energy that is looked at, so no onset is given. A clear window, in which it stays under 1 just above the plasmon, is looked for only where the plasmon lies under 5 eV.", "At 633 nm, by axis, ε is −14 + 18i along a, 0.99 + 15i along b and −6.5 + 19i along c. Depending on the polarisation, it reflects 70% along a, 48% along b and 61% along c, a contrast of 22 points.", "The absorption of a small sphere of it in water has no strong, clear peak between 0.5 and 5 eV, but rises to 80 μm² per μm³ by 5 eV. The sphere's plasmon needs ε₁ near −3.5 and a small ε₂.", "From 3.18 eV to 3.74 eV, ε₁ is negative for one polarisation and positive for another, and that is the widest of several such stretches. But to count as hyperbolic it has to be larger in size than ε₂ in both, and no such range is 0.05 eV wide. Within that stretch it comes nearest at 3.48 eV, where ε is −3.2 + 8.6i along a, −1.6 + 9.9i along b and 0.66 + 9.6i along c."]}, "run_times": {"this_property": ["r²SCAN single point with independent-particle optics (6 atoms, 504 k-points, 252-point k-mesh for the optics, 97 bands, k·p interpolation between the k-points): 68 s on 4 vCPUs (AMD EPYC)."]}}